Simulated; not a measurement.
{"formula": "C4H10CaN2O5", "space_group": "P-1", "property": "band gap under pressure", "method": {"name": "r²SCAN+rVV10, from cells of slightly less and more volume with the shape and atoms relaxed, at 0 K", "program": "dft", "known_error": "In our tests of r²SCAN on nine mostly stiff crystals without moments, the gap's dE/d ln V was on average 1.0 eV from the measured one and its dE/dP 7 meV per GPa, though a soft crystal's error per GPa can be many times that."}, "notes": ["Its molecules, chains or layers are only weakly bound to one another, so the modulus, and any slope per GPa, is rough.", "The remaining notes are on the crystal's structure and ground state.", "The gap in r²SCAN+rVV10 is typically 20 to 30% too narrow, by our tests."], "values": {"gap_slope_with_pressure_meV_per_GPa": -48.5, "gap_slope_with_log_volume_eV": 1.12, "least_direct_gap_slope_with_log_volume_eV": 1.08, "hydrostatic_bulk_modulus_GPa": 23.0}, "structure": {"cell": {"a": 6.417, "b": 7.662, "c": 8.013, "alpha": 79.03, "beta": 80.83, "gamma": 72.04}, "sites": [["Ca", "2i", 0.1861, 0.1227, 0.0542], ["C", "2i", 0.015, 0.815, 0.3429], ["C", "2i", 0.2055, 0.8171, 0.4339], ["C", "2i", 0.3928, 0.7367, 0.8728], ["C", "2i", 0.4149, 0.3907, 0.225], ["O", "2i", -0.0034, 0.1083, 0.8104], ["O", "2i", 0.1173, 0.2693, 0.5716], ["O", "2i", 0.208, 0.7055, 0.8827], ["O", "2i", 0.2614, 0.3533, 0.8231], ["O", "2i", 0.4274, 0.8649, 0.9315], ["N", "2i", 0.1971, 0.3823, 0.2026], ["N", "2i", 0.3203, 0.951, 0.3446], ["H", "2i", 0.1195, 0.5019, 0.1305], ["H", "2i", 0.1084, 0.3767, 0.3199], ["H", "2i", 0.1426, 0.839, 0.5657], ["H", "2i", 0.2089, 0.343, 0.7166], ["H", "2i", 0.24, 0.4845, 0.8299], ["H", "2i", 0.3159, 0.6751, 0.4431], ["H", "2i", 0.3104, 0.0477, 0.4187], ["H", "2i", 0.4302, 0.5317, 0.1921], ["H", "2i", 0.4426, 0.3471, 0.3601], ["H", "2i", 0.4817, 0.8878, 0.3123]], "relaxed_in": "r²SCAN+rVV10", "starting_structure": "a measured one from the Crystallography Open Database"}, "ground_state": {"method": "r²SCAN+rVV10", "program": "dft", "energy_above_hull_meV_per_atom": 86, "band_gap_eV": 5.02, "magnetic_order": "none"}, "notes_on_the_results": {"notes": ["With 2% less and more volume (steps of 0.02 in ln V), and the shape and atoms relaxed, the pressure changes by +0.50 and −0.42 GPa, which is a bulk modulus of 23.0 GPa. Each 1% of volume changes a by 0.00%, b by 0.47% and c by 0.32%, and the angles too.", "The r²SCAN+rVV10 gap changes by −20 meV when squeezed and by +25 meV when stretched, so dE/d ln V is 1.12 eV and dE/dP is −48.5 meV per GPa.", "The least direct gap changes by −19 meV when squeezed and by +24 meV when stretched, so its dE/d ln V is 1.08 eV and its dE/dP is −46.9 meV per GPa.", "The remaining notes are on the crystal's structure and ground state.", "Its volume ends 7% smaller than in the measured structure from which it began. The calculation leaves out thermal and zero-point expansion."]}, "run_times": {"this_property": ["r²SCAN+rVV10 relaxation in a fixed cell, 9 runs (44 atoms, 120 k-points): from 20 s (1 step) to 69 s (9 steps) on 16 vCPUs (AMD EPYC), summing to 7.4 min.", "r²SCAN+rVV10 single point with band energies, 3 runs (44 atoms, 36 k-points, bands at 77 k-points): 16 to 19 s each on 16 vCPUs (AMD EPYC), summing to 54 s.", "Together these used 2.2 vCPU-hours."]}}